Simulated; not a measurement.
{"formula": "YNiSb", "space_group": "F-43m", "property": "band gap", "method": {"name": "HSE06, without phonons or spin–orbit coupling, but for the values that name the coupling", "program": "dft", "known_error": "In our tests on eight compounds of Cr, Fe, Co or Ni without moments, HSE06's gap was always wider than the measured one, by 0.5 to 2.3 eV, about as much as it lay above plain r²SCAN's."}, "notes": ["HSE06's band edges were sought on its k-mesh, at points where the ground state's bands lie at or near their edges, and where its own levels pointed to a narrower gap. So a place that symmetry doesn't fix is usually taken from those bands, and is only rough.", "The change that spin–orbit coupling makes to the gap is from HSE06 made self-consistent with it.", "Coordinates of k are in the reciprocal axes of the conventional cell."], "structure": {"cell": {"a": 6.33}, "sites": [["Y", "4a", 0, 0, 0], ["Ni", "4c", 0.25, 0.25, 0.25], ["Sb", "4b", 0.5, 0.5, 0.5]], "relaxed_in": "r²SCAN", "starting_structure": "a measured one from the Crystallography Open Database"}, "values": {"band_gap_eV": 0.44, "gap_type": "indirect", "valence_top_at": "Γ", "conduction_bottom_at": "X", "least_direct_gap_eV": 1.5, "least_direct_gap_at": "near k = (0.13, 0.04, 0.01)", "band_gap_with_spin_orbit_eV": 0.38, "least_direct_gap_with_spin_orbit_eV": 1.31}, "ground_state": {"method": "r²SCAN", "program": "dft", "energy_above_hull_meV_per_atom": 0, "band_gap_eV": 0.4, "band_gap_with_spin_orbit_eV": 0.36, "magnetic_order": "none"}, "run_times": {"this_property": ["HSE06 single point with band energies, 2 runs (3 atoms, bands at 1 k-point): 5 s (4×4×4 k-mesh) and 13 s (6×6×6 k-mesh) on 16 vCPUs (AMD EPYC).", "HSE06+SOC single point with band energies (3 atoms, 4×4×4 k-mesh, bands at 1 k-point): 43 s on 16 vCPUs (Intel Xeon).", "Together these used 16 vCPU-minutes."]}}